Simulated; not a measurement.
{"formula": "Zr4IrGa", "space_group": "I422", "property": "electric field gradients and quadrupole couplings", "method": {"name": "r²SCAN", "program": "dft", "known_error": "These runs use's own PAW data, which differ from the ground state's."}, "notes": ["The gradients are for atoms at rest. Vzz is the tensor's principal value of largest size. A coupling is the size of eQVzz/h, for the isotope's tabulated quadrupole moment Q (Stone, IAEA, INDC(NDS)-0833, 2021).", "Spin–orbit coupling is left out, which can move the gradients at and beside Ir. In our tests it moved some heavy elements' by next to nothing, and Bi's in Bi₂Se₃ by over half."], "caution": "Some of these results are doubtful; see the notes after them.", "structure": {"cell": {"a": 6.669, "c": 5.409}, "sites": [["Zr", "8j", 0.1602, 0.6602, 0.25], ["Ir", "2a", 0, 0, 0], ["Ga", "2b", 0, 0, 0.5]], "relaxed_in": "r²SCAN", "starting_structure": "a calculated one from the Alexandria database"}, "values": {"sites": {"Zr": {"Vzz_1e21_V_per_m2": 7.96, "asymmetry": 0.61, "isotope": "91Zr", "quadrupole_coupling_size_MHz": 33.9, "highest_NQR_line_MHz": 9.56}, "Ir": {"Vzz_1e21_V_per_m2": -4.12, "asymmetry": 0.0, "Vzz_axis": "along c (towards a neighbouring Ga)", "isotope": "191Ir", "quadrupole_coupling_size_MHz": 81.3, "highest_NQR_line_MHz": 40.7}, "Ga": {"Vzz_1e21_V_per_m2": 4.66, "asymmetry": 0.0, "isotope": "69Ga", "quadrupole_coupling_size_MHz": 19.3, "highest_NQR_line_MHz": 9.63}}}, "ground_state": {"method": "r²SCAN", "program": "dft", "energy_above_hull_meV_per_atom": 53, "magnetic_order": "none"}, "notes_on_the_results": {"notes": ["At Ir, a coarser mesh of k-points changes the gradient by 7%.", "By Löwdin's projections in the DFT code, Ir's d orbitals hold 8.02 electrons, and dxy + dx²−y² − (dxz + dyz)/2 − dz² is +0.05, with z along the axis of Vzz. These counts move charge from anions to cations, so they compare only between sites with like neighbours, and to about 0.03 electron. A positive imbalance makes Vzz more positive, but uneven p orbitals, which aren't counted, often outweigh it.", "The gradient at Ir is less sure than the known error says.", "At Zr and Ga, a coarser mesh of k-points may change the gradient by up to a quarter, or by 0.04 × 10²¹ V/m² where it is small.", "The remaining notes are on the crystal's structure and ground state.", "Another structure of this formula, one from Alexandria in space group P4/mcc, lies 11 meV per atom below the crystal."]}, "run_times": {"this_property": ["r²SCAN single point with electric field gradients (6 atoms, 15×15×15 k-mesh): 61 s on 4 vCPUs (Intel Xeon).", "r²SCAN single point with electric field gradients on a coarser k-mesh as a check (6 atoms, 1,536 k-points): 50 s on 4 vCPUs (Intel Xeon).", "r²SCAN single point (6 atoms, 9×9×9 k-mesh): 41 s on 4 vCPUs (Intel Xeon).", "Together these used 10 vCPU-minutes."]}}